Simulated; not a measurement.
{"formula": "LiBePO4", "space_group": "I-4", "property": "spin–orbit splittings at the band edges", "method": {"name": "r²SCAN with spin–orbit coupling", "program": "dft", "known_error": "In our tests on 11 semiconductors with no atom heavier than tellurium, r²SCAN's split-off energies were typically 5% under the measured ones (in Carrier and Wei, arXiv:cond-mat/0403409), while its gaps are usually too narrow, and its spin splittings have had only one test against measurement (Sakano et al., arXiv:1205.3005)."}, "notes": ["The bands, and so the gap, were made self-consistent with spin–orbit coupling, with no atom moved.", "Coordinates of k are in the reciprocal axes of the conventional cell.", "The remaining notes are on the crystal's structure and ground state.", "The gap in r²SCAN is typically 20 to 30% too narrow, by our tests."], "structure": {"cell": {"a": 4.409, "c": 7.102}, "sites": [["Li", "2a", 0, 0, 0], ["Be", "2b", 0, 0, 0.5], ["P", "2c", 0, 0.5, 0.25], ["O", "8g", 0.163, 0.2655, 0.3743]], "relaxed_in": "r²SCAN", "starting_structure": "a calculated one from the Alexandria database"}, "values": {"r²SCAN_gap_without_the_coupling_eV": 7.43, "r²SCAN_gap_with_the_coupling_eV": 7.43, "valence_top_at": "near k = (0.08, 0.29, 0.99)", "conduction_bottom_at": "Γ", "valence_spin_splitting_meV": 5, "conduction_spin_splitting_meV": 0, "conduction_spin_splitting_coefficient_α_eV_Å": "under 0.05"}, "ground_state": {"method": "r²SCAN", "program": "dft", "energy_above_hull_meV_per_atom": 23, "magnetic_order": "none"}, "notes_on_the_results": {"notes": ["Without the coupling, neither edge is a threefold level that lies clear of the other bands, so no split-off energy is given.", "Spins at the valence edge: the band's two branches lie 5.0 meV apart. The edge is a valley away from the k-points at which time reversal makes them meet, so it has no linear coefficient.", "Spins at the conduction edge: the band's two branches lie within 1 meV of each other. Near Γ they have no splitting that is linear in k, or one with a coefficient under 0.05 eV Å.", "The remaining notes are on the crystal's structure and ground state.", "The crystal lies 23 meV per atom above another structure of this formula, one built by analogy with a form of LiZnPO₄, in space group R3."]}, "run_times": {"this_property": ["r²SCAN+SOC single point with band energies (7 atoms, 5×5×5 k-mesh, with a search for the band edges over many further k-points): 7 s on 16 vCPUs (Intel Xeon)."]}}